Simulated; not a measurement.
{"formula": "CaGa2SiN4", "space_group": "I-42m", "property": "band gap under pressure", "method": {"name": "r²SCAN, from cells of slightly less and more volume with the shape and atoms relaxed, at 0 K", "program": "dft", "known_error": "In our tests of r²SCAN on nine mostly stiff crystals without moments, the gap's dE/d ln V was on average 1.0 eV from the measured one and its dE/dP 7 meV per GPa, though a soft crystal's error per GPa can be many times that."}, "notes": ["The remaining notes are on the crystal's structure and ground state.", "The gap in r²SCAN is typically 20 to 30% too narrow, by our tests."], "values": {"gap_slope_with_pressure_meV_per_GPa": 38.8, "gap_slope_with_log_volume_eV": -5.56, "least_direct_gap_slope_with_log_volume_eV": -3.11, "hydrostatic_bulk_modulus_GPa": 143}, "structure": {"cell": {"a": 4.913, "c": 7.742}, "sites": [["Ca", "2a", 0, 0, 0], ["Ga", "4d", 0, 0.5, 0.25], ["Si", "2b", 0, 0, 0.5], ["N", "8i", 0.2029, 0.2029, 0.368]], "relaxed_in": "r²SCAN", "starting_structure": "a calculated one from the Alexandria database"}, "ground_state": {"method": "r²SCAN", "program": "dft", "energy_above_hull_meV_per_atom": 118, "band_gap_eV": 2.26, "magnetic_order": "none"}, "notes_on_the_results": {"notes": ["With 2% less and more volume (steps of 0.02 in ln V), and the shape and atoms relaxed, the pressure changes by +2.90 and −2.83 GPa, which is a bulk modulus of 143 GPa. Each 1% of volume changes a by −0.01% and c by 1.03%.", "The r²SCAN gap changes by +111 meV when squeezed and by −111 meV when stretched, so dE/d ln V is −5.56 eV and dE/dP is 38.8 meV per GPa.", "The least direct gap changes by +61 meV when squeezed and by −63 meV when stretched, so its dE/d ln V is −3.11 eV and its dE/dP is 21.7 meV per GPa."]}, "run_times": {"this_property": ["r²SCAN relaxation in a fixed cell, 7 runs (8 atoms, 432 k-points): from 11 s (1 step) to 25 s (3 steps) on 4 vCPUs (Intel Xeon), summing to 2.0 min.", "r²SCAN single point with band energies, 3 runs (8 atoms, 5×5×5 k-mesh, bands at 42 k-points): 11 to 12 s each on 4 vCPUs (Intel Xeon), summing to 34 s.", "Together these used 10 vCPU-minutes."]}}